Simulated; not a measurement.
{"formula": "V2Cr4Al3C3", "space_group": "C2/c", "property": "electric field gradients and quadrupole couplings", "method": {"name": "r²SCAN", "program": "dft", "known_error": "In our tests on 74 crystals, none a known magnet or with a U, 83 quadrupole couplings lay typically 10% from the measured ones, but small ones can be far off, and in four salts with nearly degenerate d orbitals Fe's Mössbauer splittings were mostly 1.6 to 3 times too large."}, "notes": ["The gradients are for atoms at rest. Vzz is the tensor's principal value of largest size. A coupling is the size of eQVzz/h, for the isotope's tabulated quadrupole moment Q (Stone, IAEA, INDC(NDS)-0833, 2021). A site's number counts its element's sites in the structure's order.", "The gradients are those of the magnetic state, whose order, uneven filling of the orbitals or slight distortion can give a site a gradient or an asymmetry that the structure's symmetry forbids. Where it makes a site's atoms differ, the largest is given. An NQR line leaves out the hyperfine field of that order, which would split it.", "The remaining notes are on the crystal's structure and ground state.", "r²SCAN puts the magnetic metals Cr, Fe and Co too low in energy beside many of their compounds, so one that has been made can seem unstable, most of all where that element is among its competing phases.", "r²SCAN can give a metal moments that are too large, or that the real one lacks, and can choose the wrong order."], "caution": "Some of these results are doubtful; see the notes after them.", "values": {"sites": {"V": {"Vzz_1e21_V_per_m2": 0.3, "asymmetry": 0.55, "isotope": "51V", "quadrupole_coupling_size_MHz": 0.376, "highest_NQR_line_MHz": 0.078}, "Cr1": {"Vzz_1e21_V_per_m2": 0.66, "asymmetry": 0.73, "isotope": "53Cr", "quadrupole_coupling_size_MHz": 2.39, "highest_NQR_line_MHz": 1.3}, "Cr2": {"Vzz_1e21_V_per_m2": 0.71, "asymmetry": 0.65, "isotope": "53Cr", "quadrupole_coupling_size_MHz": 2.57, "highest_NQR_line_MHz": 1.37}, "Al1": {"Vzz_1e21_V_per_m2": -3.5, "asymmetry": 0.12, "Vzz_axis": "at 37° to its shortest bond (to Cr)", "isotope": "27Al", "quadrupole_coupling_size_MHz": 12.4, "highest_NQR_line_MHz": 3.71}, "Al2": {"Vzz_1e21_V_per_m2": -3.45, "asymmetry": 0.11, "Vzz_axis": "at 37° to its shortest bond (to Cr)", "isotope": "27Al", "quadrupole_coupling_size_MHz": 12.2, "highest_NQR_line_MHz": 3.65}, "C1": {"Vzz_1e21_V_per_m2": -0.35, "asymmetry": 0.84}, "C2": {"Vzz_1e21_V_per_m2": 0.26, "asymmetry": 0.27}}}, "structure": {"cell": {"a": 8.604, "b": 4.966, "c": 13.208, "beta": 102.61}, "sites": [["V", "8f", 0.0547, 0.0841, 0.9134], ["Cr", "8f", 0.1114, 0.4174, 0.0845], ["Cr", "8f", 0.2215, 0.4162, 0.4156], ["Al", "4e", 0, 0.5706, 0.25], ["Al", "8f", 0.1726, 0.0891, 0.2499], ["C", "4c", 0.25, 0.25, 0], ["C", "8f", 0.0837, 0.2511, 0.4999]], "relaxed_in": "r²SCAN", "starting_structure": "a calculated one from the Open Quantum Materials Database"}, "ground_state": {"method": "r²SCAN", "program": "dft", "energy_above_hull_meV_per_atom": 51, "magnetic_order": "antiferromagnetic"}, "notes_on_the_results": {"notes": ["By Löwdin's projections, Al1's p orbital along the axis of Vzz holds 0.97 electrons, and the two across it 0.68 each on average; Al2's p orbital along the axis of Vzz holds 0.97 electrons, and the two across it 0.68 each on average. These counts move charge from anions to cations, so they compare only between sites with like neighbours, and to about 0.03 electron. In our tests such counts followed large changes of a gradient, but not always those of about 10%.", "At V, Cr1, Cr2, C1 and C2, a coarser mesh of k-points may change the gradient by up to a quarter, or by 0.04 × 10²¹ V/m² where it is small.", "Where the asymmetry is near 1, Vzz's sign and axis say little."]}, "run_times": {"this_property": ["r²SCAN single point with electric field gradients, 2 runs (24 atoms, spin-polarised): 3.8 min (363 k-points) and 6.6 min (735 k-points) on 16 vCPUs (AMD EPYC).", "r²SCAN single point (24 atoms, 336 k-points, spin-polarised): 7.2 min on 16 vCPUs (AMD EPYC).", "Together these used 4.7 vCPU-hours."]}}